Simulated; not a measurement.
{"material": "amorphous Ti₅₁Ba₃₀Ge₁₁Si₈ oxide", "family": "optical oxide films and glasses", "design": {"base": "Ti", "second": "Si", "second_percent": 8, "third": "Ba", "third_percent": 30, "fourth": "Ge", "fourth_percent": 11}, "nominal_atomic_percent": {"Ba": 11.11, "Ge": 4.07, "O": 62.96, "Si": 2.96, "Ti": 18.89}, "method": "One cell of this glass, which learned potentials quenched from the melt and DFT then relaxed. One cell's values scatter about the glass's. Springs kept the hot anions from pairing. So fast a quench leaves more disorder than a real glass has, and the composition may really crystallise or unmix. VASP then calculated the cells in r²SCAN+rVV10 at one k-point, without spin. A cell counts as relaxed if no force is over 0.15 eV/Å. A learned potential proposes how the ions follow a strain or a field, and directions in which it slides are pinned. That can leave one cell's modulus a fifth too high. The moduli are Voigt's averages, an upper bound. Neighbours are counted within 1.32 times the cation's usual distance to its three nearest anions, and their means are over the cations. The mean bond length averages each kind of bond's median. The formation energy is from the elements' crystals and molecules, whose runs had their own cutoff and k-meshes, with no correction. The electrons' responses are plain r²SCAN's. The spectrum is of independent electrons on a finer mesh, with the empty bands raised by HSE06's shift. Tauc's line is fitted where α is 30,000 to 200,000 per cm, and no gap is given where it ends well below the cells' lowest transitions. The index is at 633 nm, from ε∞ in a finite field, with that spectrum's dispersion.", "check_against_measurements": {"summary": "Against measurements on dense films and bulk glasses of oxides and oxynitrides, this method's mean error, and its root-mean-square error in a change, were: density 1% low and 5% (45 cases); Young's modulus 18% low and 21% (29 cases); index 1% high and 3% (34 cases); dielectric constant κ 3% low and 37% (76 cases); Tauc gap 13% low and 23% (31 cases, and 1 with no value). Over amorphous materials of all sorts, they were 1% high and 2% for 50 bond lengths, and 1% high and 13% for 53 coordination numbers. No formation energy or thermal conductivity was compared.", "properties": {"density": {"bar": "met", "least_change_taken_as_resolved": "12%"}, "Young's modulus": {"bar": "missed, with an error in a change of 21% (23% among films), against a bar of 11% and 64% for predicting no change", "least_change_taken_as_resolved": "26%"}, "refractive index": {"bar": "missed, with an error in a change of 4.1% among films, against a bar of 3.5% and 19% for predicting no change", "least_change_taken_as_resolved": "7%"}, "dielectric constant κ": {"bar": "missed, with an error in a change of 37% (45% among films), against a bar of 15% and 90% for predicting no change", "least_change_taken_as_resolved": "57%"}, "Tauc gap": {"bar": "missed, with an error in a change of 23%, against a bar of 9% and 39% for predicting no change", "least_change_taken_as_resolved": "26%"}, "mean bond length": {"bar": "missed, with an error in a change of 2.7% among films, against a bar of 2% and 22% for predicting no change", "least_change_taken_as_resolved": "4%"}, "mean coordination number": {"bar": "missed, with an error in a change of 13% (15% among films), against a bar of 10% and 69% for predicting no change", "least_change_taken_as_resolved": "17%"}}}, "atoms_in_the_cell": {"Ba": 11, "Ge": 4, "O": 61, "Si": 3, "Ti": 18}, "density_g_per_cm3": 4.346, "youngs_modulus_gpa": 70.615, "mean_coordination": 5.944, "mean_bond_length_angstrom": 2.27, "formation_energy_ev_per_atom": -3.157, "bulk_modulus_gpa": 57.873, "shear_modulus_gpa": 27.23, "failures": [], "structure_from_the_learned_potential": {"cubic_cell_side_angstrom": 11.308, "positions_angstrom": {"Ba": [[2.922, 4.739, 3.165], [3.266, 7.552, 10.642], [10.475, 7.35, 3.119], [10.389, 4.987, 10.159], [7.476, 2.413, 6.667], [0.755, 1.272, 4.603], [10.808, 0.945, 9.307], [6.559, 9.175, 1.61], [7.462, 4.612, 2.207], [7.475, 9.48, 6.465], [3.058, 6.972, 6.612]], "Ge": [[3.985, 9.984, 4.679], [5.0, 2.292, 0.684], [9.675, 8.745, 10.92], [2.306, 8.747, 2.24]], "O": [[0.652, 3.481, 3.363], [7.456, 6.955, 5.305], [10.049, 5.054, 1.765], [8.531, 0.264, 8.05], [7.603, 4.335, 4.844], [0.859, 3.865, 0.568], [9.804, 5.72, 5.346], [0.622, 10.889, 7.014], [3.754, 2.372, 9.576], [2.859, 2.959, 5.67], [10.116, 10.57, 5.19], [10.156, 11.206, 2.465], [6.493, 1.498, 9.614], [2.46, 1.189, 7.442], [0.393, 3.432, 6.665], [10.759, 1.627, 0.785], [5.293, 8.777, 4.992], [1.739, 0.33, 2.256], [8.113, 9.313, 10.128], [6.968, 7.672, 8.401], [3.206, 0.285, 4.894], [7.541, 0.419, 4.821], [1.338, 5.775, 5.08], [8.076, 2.835, 0.413], [6.14, 3.917, 8.537], [3.172, 4.374, 7.868], [5.095, 1.119, 7.376], [4.541, 5.949, 4.883], [5.695, 8.207, 10.73], [5.551, 3.683, 11.104], [5.428, 2.015, 4.851], [3.222, 2.389, 1.026], [3.073, 4.775, 10.607], [8.664, 0.424, 10.945], [7.627, 0.313, 2.309], [9.983, 9.224, 7.609], [8.307, 9.189, 3.682], [9.312, 2.553, 2.715], [6.013, 6.858, 2.664], [2.771, 8.964, 3.924], [8.876, 2.988, 9.11], [7.687, 5.256, 10.128], [3.342, 9.695, 1.135], [1.628, 8.756, 8.509], [0.364, 8.394, 6.081], [8.05, 5.339, 7.291], [1.618, 0.359, 11.065], [4.924, 6.063, 8.987], [3.438, 9.691, 6.509], [4.806, 0.611, 0.117], [2.407, 7.074, 1.819], [3.484, 10.73, 9.173], [10.765, 10.112, 11.027], [6.168, 10.176, 8.939], [5.098, 10.826, 3.401], [5.77, 2.334, 2.254], [10.483, 7.638, 9.774], [0.31, 6.159, 7.727], [9.108, 7.984, 1.02], [0.65, 9.266, 1.979], [1.137, 3.04, 9.278]], "Si": [[6.628, 8.728, 9.578], [10.908, 9.797, 6.36], [8.193, 5.547, 5.675]], "Ti": [[2.946, 0.265, 0.872], [6.195, 0.947, 3.54], [0.205, 11.064, 1.233], [8.932, 1.407, 1.294], [7.658, 0.01, 9.522], [2.158, 3.238, 10.865], [3.978, 1.603, 5.902], [0.034, 7.957, 8.104], [5.797, 7.057, 4.383], [2.402, 10.463, 7.731], [10.852, 3.47, 2.008], [4.401, 4.316, 9.27], [4.679, 0.855, 9.138], [0.096, 5.198, 6.11], [6.836, 5.761, 8.655], [8.81, 10.819, 3.737], [1.986, 2.999, 7.554], [7.411, 3.226, 10.037]]}}, "structure_relaxed_by_dft": {"cubic_cell_side_angstrom": 11.246, "positions_angstrom": {"Ba": [[2.94, 4.673, 3.164], [3.224, 7.524, 10.564], [10.39, 7.346, 3.12], [10.362, 4.935, 10.111], [7.432, 2.427, 6.629], [0.701, 1.26, 4.607], [10.778, 0.931, 9.24], [6.449, 9.176, 1.581], [7.42, 4.642, 2.151], [7.421, 9.453, 6.398], [3.093, 6.9, 6.615]], "Ge": [[3.94, 9.932, 4.68], [4.998, 2.287, 0.677], [9.606, 8.688, 10.846], [2.321, 8.659, 2.242]], "O": [[0.616, 3.503, 3.421], [7.454, 6.94, 5.231], [9.997, 5.048, 1.745], [8.508, 0.274, 7.982], [7.565, 4.318, 4.782], [0.898, 3.877, 0.636], [9.781, 5.699, 5.272], [0.604, 10.814, 6.977], [3.752, 2.342, 9.563], [2.799, 2.962, 5.658], [10.027, 10.486, 5.159], [10.088, 11.122, 2.411], [6.482, 1.513, 9.548], [2.404, 1.188, 7.437], [0.332, 3.363, 6.638], [10.726, 1.642, 0.773], [5.243, 8.703, 4.944], [1.743, 0.322, 2.266], [8.062, 9.256, 10.029], [6.884, 7.652, 8.294], [3.143, 0.293, 4.899], [7.502, 0.46, 4.794], [1.393, 5.718, 5.07], [8.062, 2.846, 0.401], [6.12, 3.912, 8.463], [3.152, 4.338, 7.842], [5.049, 1.11, 7.347], [4.566, 5.859, 4.884], [5.644, 8.163, 10.651], [5.53, 3.687, 11.023], [5.367, 2.033, 4.84], [3.221, 2.359, 1.039], [3.062, 4.772, 10.56], [8.62, 0.402, 10.896], [7.561, 0.336, 2.286], [9.904, 9.139, 7.581], [8.196, 9.155, 3.64], [9.271, 2.534, 2.722], [5.93, 6.832, 2.608], [2.707, 8.912, 3.939], [8.854, 2.978, 9.04], [7.654, 5.255, 10.063], [3.386, 9.621, 1.174], [1.619, 8.67, 8.45], [0.335, 8.312, 6.039], [8.046, 5.322, 7.231], [1.63, 0.282, 11.018], [4.892, 6.044, 8.916], [3.442, 9.624, 6.502], [4.829, 0.588, 0.131], [2.408, 6.987, 1.817], [3.454, 10.651, 9.142], [10.716, 10.048, 10.928], [6.111, 10.158, 8.885], [5.056, 10.803, 3.418], [5.751, 2.388, 2.254], [10.428, 7.562, 9.721], [0.333, 6.068, 7.675], [9.022, 7.971, 1.027], [0.671, 9.199, 1.926], [1.123, 3.055, 9.27]], "Si": [[6.568, 8.691, 9.493], [10.824, 9.722, 6.33], [8.174, 5.528, 5.61]], "Ti": [[2.958, 0.252, 0.906], [6.156, 0.988, 3.533], [0.23, 10.963, 1.21], [8.91, 1.405, 1.277], [7.631, 0.02, 9.456], [2.158, 3.237, 10.836], [3.929, 1.611, 5.891], [0.023, 7.856, 8.04], [5.773, 7.004, 4.341], [2.374, 10.376, 7.713], [10.797, 3.468, 2.029], [4.385, 4.307, 9.227], [4.668, 0.824, 9.112], [0.113, 5.128, 6.042], [6.81, 5.739, 8.578], [8.737, 10.773, 3.683], [1.939, 2.979, 7.519], [7.391, 3.233, 9.969]]}}, "run_times": ["melt and quench on the learned potential PET-MAD-S 1.6 (with VASP's single points, to correct its pressure), 6 runs (97 to 100 atoms): 4,917 to 11,670 s each on 4 vCPUs (AMD EPYC, Intel Xeon).", "r²SCAN+rVV10 relaxation in VASP, 6 runs (97 to 100 atoms): 699 to 1,421 s each on 16 vCPUs (AMD EPYC, Intel Xeon).", "r²SCAN response to a field in VASP, 4 runs (100 atoms): 1,286 to 3,717 s each on 16 vCPUs (AMD EPYC, Intel Xeon).", "r²SCAN+rVV10 force constants in VASP, 4 runs (100 atoms): 1,467 to 2,074 s each on 16 vCPUs (AMD EPYC, Intel Xeon).", "r²SCAN+rVV10 elastic constants in VASP, 6 runs (97 to 100 atoms): 2,414 to 5,801 s each on 16 vCPUs (AMD EPYC, Intel Xeon).", "HSE06 levels in VASP, 4 runs (100 atoms): 309 to 628 s each on 16 vCPUs (AMD EPYC, Intel Xeon).", "r²SCAN optical spectrum in VASP, 4 runs (100 atoms): 892 to 1,486 s each on 16 vCPUs (AMD EPYC, Intel Xeon)."]}